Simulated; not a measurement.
{"material": "amorphous SiO₂/largely crystalline HfO₂ with an oxide layer of 75% Pm and 25% Mg", "family": "dipole layers between amorphous silica and largely crystalline hafnia", "design": {"dopant": "Pm", "codopant": "Mg", "share": 25}, "added_cations_1e14_per_cm2": {"Mg": 1.81, "Pm": 5.44}, "method": "Learned potentials made this structure. NEP89 quenched the two films, and PET-MAD relaxed them, and then, with every mass set to 25 u, melted the middle of the stack at 5000 K, held it at 3200 K for 4.5 ps, cooled it to 1400 K in 9 ps and then to 100 K, and relaxed it. r²SCAN in our DFT code at 500 eV (PAW, Γ point, dipole correction) then relaxed it for up to 12 steps, towards 0.12 eV/Å. Atoms tagged 0 stayed where the potentials put them, and those tagged 2 moved as one body. The undoped stacks' and crystalline oxides' values were calculated beforehand in our DFT code, with the same PAW files. A threshold shift is the vacuum step of a blank, which is the same stack with a layer of HfO₂, less this stack's. The learned potential is poor for open 4f shells, so it melted La in place of Pm, and only the DFT relaxation tells the two apart. There Pm is trivalent, with its 4f electrons held in the core, so their levels are left out of the gap.", "check_against_measurements": "This method missed its check: for six elements, differences between mean shifts were 0.32 V off, where 0.25 was allowed and predicting no change gives 0.44. That supports a large change's direction, and not its size. The other quantities are unchecked. No measured shift was compared for Pm.", "limits": "There is no silicon channel, gate metal or fixed charge, and the layer was put at the interface by hand. The potentials have no explicit long-range electrostatics. PET-MAD's energies favour large dipoles more than r²SCAN's do, so it probably exaggerates differences between layers. The slab's free faces can set its gap. The melt's height is fixed by an assumed volume for each oxide, which the added thickness mostly repeats.", "note": "This is one small glass. Its step scatters from glass to glass by 0.6 to 1.2 V, depending on the layer, so only the mean of many is a prediction. A state's shares are as our DFT code divides it among the atoms, and another division would give other shares.", "caution": "Some of these results are doubtful; see the notes after them.", "zero_of_the_shifts": "The blank only adds HfO₂ to HfO₂, which should shift nothing, yet its vacuum step lies 0.26 ± 0.05 V from that of the stack with no layer, for an unknown cause. So the zero of these shifts is unsure by about that much, and those from the blank were mostly more negative than the measured ones.", "threshold_shift_of_all_cells_V": {"mean": -0.619, "standard_error": 0.078, "cells": 128, "mean_from_the_stack_with_no_layer": -0.355}, "r2SCAN": {"vacuum_step_hafnia_less_silica_eV": -1.121, "slab_gap_eV": 3.765, "highest_filled_state_shares": {"O": 0.93, "Si": 0.0, "Hf": 0.02, "Mg": 0.0, "Pm": 0.04}, "lowest_empty_state_shares": {"O": 0.46, "Si": 0.01, "Hf": 0.39, "Mg": 0.0, "Pm": 0.14}, "threshold_shift_V": -0.438, "largest_force_left_eV_per_angstrom": 1.238, "dopants": {"Mg": {"effective_coordination_number": 3.55, "oxygen_bond_angstrom": 1.979, "share_of_its_oxygens_on_Si": 0.88, "share_of_its_oxygens_on_Hf": 0.12}, "Pm": {"effective_coordination_number": 5.53, "oxygen_bond_angstrom": 2.378, "share_of_its_oxygens_on_Si": 0.52, "share_of_its_oxygens_on_Hf": 0.52}}, "Si_O_Si_bridges": 41, "oxygens_on_one_Si": 14, "O_O_bonds": 0}, "structure_from_the_learned_potentials": {"cell_angstrom": [10.5, 10.5, 29.0], "elements": "O O Si O O O O Si Si O O Si O O O Si O O Si Si Si O O Si O O O Si O O Si Si O O O O O Si Si O O O Si Si O O Si O O Si O O O O O O O O O Si O Si Si O O O O Si Si O O Si O Hf O Hf O Hf Hf O O Hf Hf O O O O Hf O O O O O O O Hf O Hf O Hf O Hf O O Hf O O Hf O O O Hf O Hf O O O O O Hf O O O Hf O O O O Hf Hf O Hf Hf Hf O O O Hf O O O O O Hf Mg Pm O O Pm Mg O O Pm O Pm Pm O Pm O O O O O", "tags": "0111010001010011100100100000110011000100101011101110101000011010111101111122111211212222112221121111121221112222222211111211121212211212222112221111111111111111111", "positions_angstrom": [[2.293, 9.936, 7.136], [7.024, 0.343, 10.441], [4.928, 8.938, 12.161], [4.082, 3.752, 10.692], [10.026, 10.475, 7.341], [7.111, 8.055, 9.759], [7.614, 9.796, 6.032], [3.198, 8.731, 6.541], [0.568, 2.601, 8.609], [2.489, 0.114, 11.04], [9.346, 1.275, 5.244], [3.476, 0.968, 11.977], [1.461, 1.271, 8.617], [9.196, 4.045, 5.376], [6.616, 3.134, 11.048], [6.844, 6.436, 9.602], [0.087, 10.098, 11.854], [6.15, 9.936, 8.188], [1.002, 10.329, 8.035], [6.938, 8.367, 14.254], [3.392, 6.002, 7.418], [3.493, 7.612, 7.694], [8.295, 9.199, 14.551], [0.441, 7.893, 5.741], [5.853, 1.203, 6.226], [0.282, 7.858, 7.383], [1.754, 5.787, 7.484], [6.083, 5.442, 6.683], [4.985, 9.174, 10.558], [4.743, 1.33, 11.014], [0.398, 6.431, 8.193], [9.341, 2.633, 6.165], [9.928, 5.066, 11.743], [2.78, 5.928, 10.524], [2.081, 8.043, 5.469], [0.166, 2.857, 7.067], [4.703, 9.292, 6.06], [2.992, 4.486, 9.745], [6.062, 10.117, 6.571], [10.09, 9.16, 5.16], [6.495, 8.843, 12.675], [6.029, 2.026, 8.687], [2.694, 6.814, 11.883], [9.2, 10.286, 5.936], [0.896, 9.398, 9.387], [1.644, 3.708, 9.336], [1.292, 9.544, 10.948], [9.614, 5.577, 7.597], [9.158, 2.39, 12.876], [5.419, 4.343, 11.426], [9.812, 2.565, 9.596], [6.267, 6.156, 8.126], [7.22, 6.767, 14.338], [4.55, 5.86, 6.216], [4.153, 10.183, 12.917], [10.116, 6.56, 5.229], [7.469, 5.895, 5.91], [5.995, 3.833, 6.687], [8.076, 2.392, 7.144], [6.077, 1.765, 10.267], [8.276, 5.781, 9.924], [9.087, 5.544, 6.021], [9.564, 3.218, 14.244], [3.85, 4.76, 8.387], [1.769, 8.109, 11.597], [9.257, 7.546, 11.828], [5.857, 5.74, 10.685], [9.532, 6.332, 10.82], [6.465, 2.39, 7.169], [0.754, 7.778, 15.261], [0.244, 6.605, 9.754], [6.332, 9.466, 9.697], [6.406, 4.57, 20.142], [7.999, 0.335, 19.669], [4.61, 0.413, 21.831], [8.102, 1.675, 23.41], [3.85, 1.529, 15.466], [1.185, 3.276, 19.671], [4.374, 3.177, 16.349], [6.348, 2.826, 23.838], [5.008, 1.847, 17.896], [6.479, 8.281, 18.374], [9.848, 4.26, 22.307], [0.342, 0.441, 17.442], [4.61, 5.663, 21.825], [9.855, 0.384, 23.784], [1.099, 0.418, 21.826], [4.604, 6.922, 23.407], [10.37, 1.778, 19.566], [5.947, 4.202, 15.742], [9.858, 8.076, 23.836], [8.106, 8.391, 22.023], [4.607, 8.39, 22.018], [4.794, 4.318, 18.116], [2.622, 6.195, 18.731], [4.603, 1.675, 23.41], [6.342, 9.663, 20.103], [4.301, 5.446, 19.642], [1.233, 8.754, 18.303], [6.44, 3.05, 18.659], [3.276, 7.625, 16.52], [1.1, 1.676, 23.408], [3.108, 4.496, 15.5], [1.099, 3.142, 22.017], [1.102, 6.926, 23.403], [2.939, 9.615, 20.108], [8.084, 1.865, 18.236], [7.656, 5.48, 16.132], [6.359, 0.385, 23.781], [4.602, 3.137, 22.015], [2.852, 5.633, 23.769], [9.855, 9.512, 22.31], [8.098, 5.668, 21.826], [2.851, 4.256, 22.304], [8.1, 3.141, 22.019], [1.094, 5.666, 21.823], [5.109, 4.62, 12.952], [2.901, 4.131, 20.269], [9.449, 6.337, 16.464], [9.908, 2.145, 17.408], [9.486, 2.143, 15.478], [2.852, 8.073, 23.835], [7.85, 9.709, 17.949], [4.482, 0.599, 19.539], [9.964, 4.461, 20.142], [6.353, 5.633, 23.783], [8.014, 7.269, 19.193], [6.352, 8.075, 23.84], [3.146, 8.136, 18.475], [6.358, 9.508, 22.312], [8.11, 0.418, 21.828], [1.048, 0.004, 19.472], [8.261, 5.461, 19.721], [6.351, 4.26, 22.309], [6.49, 6.949, 16.885], [9.85, 2.827, 23.836], [2.852, 0.384, 23.777], [8.104, 6.923, 23.411], [2.851, 2.824, 23.835], [4.564, 9.661, 17.991], [9.742, 9.795, 20.151], [1.105, 8.392, 22.013], [9.849, 5.634, 23.779], [2.856, 9.508, 22.31], [2.347, 3.837, 13.606], [9.823, 8.821, 16.705], [8.55, 4.461, 14.561], [2.292, 5.895, 13.146], [3.659, 9.889, 15.525], [9.157, 3.395, 11.146], [4.141, 7.527, 12.439], [5.52, 8.682, 14.971], [1.451, 5.889, 16.618], [7.883, 4.476, 17.953], [4.708, 6.155, 14.658], [8.669, 0.01, 12.528], [0.499, 3.998, 14.246], [10.029, 6.423, 13.774], [2.85, 2.131, 12.815], [0.789, 3.617, 17.739], [2.547, 1.551, 19.401], [4.91, 7.325, 19.333], [6.276, 1.688, 20.079]]}, "structure_after_r2SCAN": {"cell_angstrom": [10.5, 10.5, 29.0], "elements": "O O Si O O O O Si Si O O Si O O O Si O O Si Si Si O O Si O O O Si O O Si Si O O O O O Si Si O O O Si Si O O Si O O Si O O O O O O O O O Si O Si Si O O O O Si Si O O Si O Hf O Hf O Hf Hf O O Hf Hf O O O O Hf O O O O O O O Hf O Hf O Hf O Hf O O Hf O O Hf O O O Hf O Hf O O O O O Hf O O O Hf O O O O Hf Hf O Hf Hf Hf O O O Hf O O O O O Hf Mg Pm O O Pm Mg O O Pm O Pm Pm O Pm O O O O O", "tags": "0111010001010011100100100000110011000100101011101110101000011010111101111122111211212222112221121111121221112222222211111211121212211212222112221111111111111111111", "positions_angstrom": [[2.293, 9.936, 7.136], [7.003, 0.231, 10.472], [4.84, 8.771, 12.112], [4.06, 3.724, 10.69], [10.026, 10.475, 7.341], [7.108, 8.009, 9.762], [7.614, 9.796, 6.032], [3.198, 8.731, 6.541], [0.568, 2.601, 8.609], [2.432, 0.053, 11.089], [9.346, 1.275, 5.244], [3.502, 0.847, 11.974], [1.461, 1.271, 8.617], [9.196, 4.045, 5.376], [6.614, 3.066, 10.997], [6.838, 6.389, 9.602], [0.0, 9.922, 11.827], [6.15, 9.936, 8.188], [1.002, 10.329, 8.035], [6.724, 7.873, 14.199], [3.392, 6.002, 7.418], [3.493, 7.612, 7.694], [8.147, 8.553, 14.522], [0.441, 7.893, 5.741], [5.853, 1.203, 6.226], [0.282, 7.858, 7.383], [1.754, 5.787, 7.484], [6.083, 5.442, 6.683], [4.942, 9.045, 10.521], [4.729, 1.221, 10.96], [0.398, 6.431, 8.193], [9.341, 2.633, 6.165], [9.823, 4.829, 11.645], [2.774, 5.936, 10.373], [2.081, 8.043, 5.469], [0.166, 2.857, 7.067], [4.703, 9.292, 6.06], [2.991, 4.452, 9.719], [6.062, 10.117, 6.571], [10.09, 9.16, 5.16], [6.372, 8.583, 12.696], [6.029, 2.026, 8.687], [2.574, 6.699, 11.774], [9.2, 10.286, 5.936], [0.904, 9.378, 9.362], [1.63, 3.692, 9.34], [1.241, 9.477, 10.939], [9.614, 5.577, 7.597], [9.006, 1.859, 12.437], [5.43, 4.255, 11.409], [9.756, 2.523, 9.48], [6.267, 6.156, 8.126], [6.879, 6.266, 14.115], [4.55, 5.86, 6.216], [4.16, 10.038, 12.905], [10.116, 6.56, 5.229], [7.469, 5.895, 5.91], [5.995, 3.833, 6.687], [8.076, 2.392, 7.144], [6.079, 1.673, 10.256], [8.258, 5.692, 9.84], [9.087, 5.544, 6.021], [9.228, 2.584, 13.868], [3.85, 4.76, 8.387], [1.729, 8.035, 11.55], [9.126, 7.316, 11.837], [5.867, 5.684, 10.701], [9.51, 6.165, 10.779], [6.465, 2.39, 7.169], [0.144, 6.668, 15.172], [0.23, 6.551, 9.765], [6.304, 9.404, 9.685], [5.787, 3.436, 19.525], [7.377, -0.758, 19.108], [4.002, -0.704, 21.285], [7.494, 0.558, 22.864], [2.54, 0.857, 15.156], [0.563, 2.234, 19.149], [3.712, 2.308, 15.75], [5.74, 1.709, 23.293], [4.35, 0.656, 17.158], [5.816, 7.214, 17.824], [9.24, 3.143, 21.762], [-0.274, -0.728, 16.966], [4.001, 4.546, 21.28], [9.247, -0.733, 23.238], [0.49, -0.699, 21.28], [3.996, 5.805, 22.861], [9.791, 0.706, 19.027], [5.65, 2.693, 15.561], [9.249, 6.958, 23.291], [7.497, 7.274, 21.478], [3.999, 7.272, 21.472], [4.085, 3.116, 17.601], [2.13, 5.137, 18.014], [3.995, 0.558, 22.864], [5.794, 8.54, 19.614], [3.743, 4.34, 19.081], [0.62, 7.609, 18.008], [5.867, 1.936, 17.85], [2.766, 7.116, 15.948], [0.491, 0.558, 22.863], [2.762, 3.966, 15.111], [0.491, 2.025, 21.471], [0.493, 5.809, 22.858], [2.357, 8.555, 19.604], [7.537, 0.713, 17.611], [7.005, 4.333, 15.661], [5.75, -0.732, 23.236], [3.994, 2.02, 21.469], [2.243, 4.516, 23.223], [9.247, 8.395, 21.764], [7.49, 4.551, 21.281], [2.242, 3.139, 21.759], [7.491, 2.024, 21.473], [0.485, 4.549, 21.278], [5.188, 4.422, 12.956], [2.267, 3.135, 19.721], [8.744, 5.268, 16.144], [9.37, 1.008, 16.883], [9.096, 1.35, 14.935], [2.244, 6.956, 23.289], [7.23, 8.579, 17.447], [3.874, -0.394, 19.058], [9.342, 3.359, 19.625], [5.744, 4.516, 23.237], [7.364, 6.154, 18.595], [5.744, 6.958, 23.294], [2.551, 7.098, 17.956], [5.75, 8.391, 21.767], [7.502, -0.7, 21.282], [0.465, -1.061, 19.016], [7.629, 4.35, 19.176], [5.742, 3.143, 21.764], [5.664, 5.671, 16.415], [9.242, 1.71, 23.291], [2.244, -0.734, 23.231], [7.496, 5.806, 22.865], [2.243, 1.707, 23.289], [4.077, 8.61, 17.665], [9.128, 8.694, 19.602], [0.496, 7.275, 21.467], [9.24, 4.517, 23.233], [2.247, 8.391, 21.764], [1.916, 3.625, 13.247], [9.205, 7.608, 16.665], [8.016, 3.687, 14.022], [2.211, 5.632, 12.911], [3.51, 9.388, 15.482], [8.927, 3.185, 10.978], [4.011, 7.384, 12.412], [5.398, 8.159, 15.055], [0.783, 4.73, 16.138], [7.374, 3.358, 17.435], [4.131, 5.855, 14.464], [8.602, -0.478, 12.612], [0.073, 3.534, 14.099], [9.266, 5.839, 13.66], [3.013, 2.069, 12.825], [0.193, 2.56, 17.231], [1.963, 0.492, 18.919], [4.3, 6.245, 18.831], [5.655, 0.604, 19.371]]}, "notes_on_the_results": {"known_limit": "Where our DFT code holds a lanthanide's 4f shell in the core, it uses pslibrary's PAW files with an added f projector. That projector was set by agreement with VASP, so a repeat in VASP isn't wholly independent. "}, "run_times": ["melt and quench of 2 cells with the learned potential PET-MAD, 64 runs (163 atoms): 2,687 to 6,973 s each on 4 vCPUs (AMD EPYC, Intel Xeon).", "r²SCAN relaxation in our DFT code, 128 runs (163 atoms): 160 to 1,145 s each on 16 vCPUs (AMD EPYC, Intel Xeon).", "HSE06 single point in our DFT code, 4 runs (163 atoms): 549 to 961 s each on 16 vCPUs (AMD EPYC, Intel Xeon)."]}